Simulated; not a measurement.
{"formula": "AgP3O8", "space_group": "C2/m", "property": "Seebeck coefficient against doping and temperature", "of": {"carriers": "electrons"}, "method": {"name": "Boltzmann equation at a constant relaxation time, on HSE06's bands with spin–orbit coupling, as our own script fitted them to its levels and r²SCAN's", "program": "The DFT code and BoltzTraP2 26.3.1", "known_error": "In our only tests with gaps over 1 eV in r²SCAN, on three oxides and TiCoSb, whose gaps reach 2.2 eV, it fell short of all 14 measured coefficients, typically by a third."}, "notes": ["BoltzTraP2 interpolated the bands from 207 k-points that symmetry leaves distinct, and misses further points near the edges by about 1 meV.", "Each mass is that of one parabolic band with as many electrons and the same conductivity or Seebeck coefficient.", "The values without an axis are for grains of all orientations side by side. In so low a symmetry the axes are the conductivity's principal ones, which are found anew at each doping and temperature.", "While one sign of carrier conducts, the coefficient depends on how the relaxation time changes with energy, and not on its length. The second set of values has scattering in proportion to the density of states, which in doped crystals missed measurements by more, nearly always falling short, and sometimes had the wrong sign.", "The highest power factor is sought among the dopings of 10¹⁷ to 10²¹ per cm³ that give the coefficient the carriers' own sign, and leave the Fermi level within 0.5 eV of the gap.", "Doping only moves the Fermi level in the static crystal's bands, which is crude at 10²¹ per cm³. Phonon drag and polarons are left out, and whether the crystal can be so doped or so heated isn't calculated.", "The remaining notes are on the crystal's structure and ground state.", "r²SCAN puts Cu's and Ag's filled d levels too high, so such a compound's gap is typically 0.8 to 1.5 eV too narrow, and can close."], "caution": "Some of these results are doubtful; see the notes after them.", "structure": {"cell": {"a": 7.595, "b": 4.857, "c": 7.734, "beta": 86.93}, "sites": [["Ag", "2a", 0, 0, 0], ["P", "2c", 0, 0, 0.5], ["P", "4i", 0.3412, 0, 0.689], ["O", "4i", 0.2129, 0, 0.5398], ["O", "4i", 0.2663, 0, 0.8689], ["O", "8j", 0.0369, 0.2436, 0.3437]], "relaxed_in": "r²SCAN", "starting_structure": "a calculated one from the Open Quantum Materials Database"}, "values": {"net_doping_per_cm3": [1e+18, 1e+19, 1e+20, 1e+21], "seebeck_coefficient_microvolt_per_K": {"300 K": [-418, -226, -75, null], "600 K": [-508, -312, -135, null], "900 K": [-562, -365, -179, null]}, "seebeck_coefficient_with_scattering_by_density_of_states_microvolt_per_K": {"300 K": [-368, -182, -50, null], "600 K": [-459, -264, -96, null], "900 K": [-511, -314, -134, null]}, "seebeck_coefficient_by_axis_microvolt_per_K": {"best conducting": {"300 K": [-418, -226, -76, null], "600 K": [-509, -313, -136, null], "900 K": [-564, -367, -181, null]}, "second": {"300 K": [-418, -226, -75, null], "600 K": [-508, -312, -135, null], "900 K": [-562, -365, -179, null]}, "third": {"300 K": [-417, -225, -75, null], "600 K": [-506, -310, -133, null], "900 K": [-559, -361, -175, null]}}, "conductivity_over_relaxation_time_1e18_per_ohm_m_s": {"300 K": [0.051, 0.51, 4.9, null], "600 K": [0.049, 0.49, 4.8, null], "900 K": [0.048, 0.48, 4.7, null]}, "conductivity_over_relaxation_time_by_axis_1e18_per_ohm_m_s": {"best conducting": {"300 K": [0.061, 0.61, 6.0, null], "600 K": [0.06, 0.6, 5.9, null], "900 K": [0.059, 0.59, 5.8, null]}, "second": {"300 K": [0.051, 0.51, 4.9, null], "600 K": [0.049, 0.49, 4.8, null], "900 K": [0.048, 0.48, 4.7, null]}, "third": {"300 K": [0.04, 0.4, 3.8, null], "600 K": [0.038, 0.38, 3.7, null], "900 K": [0.037, 0.37, 3.6, null]}}, "fermi_level_above_the_conduction_band_bottom_eV": {"300 K": [-0.06, 0.01, 0.13, null], "600 K": [-0.17, -0.05, 0.12, null], "900 K": [-0.31, -0.13, 0.09, null]}, "conductivity_mass_in_electron_masses": {"300 K": [0.56, 0.56, 0.58, null], "600 K": [0.57, 0.57, 0.59, null], "900 K": [0.59, 0.59, 0.6, null]}, "seebeck_mass_in_electron_masses": {"300 K": [0.55, 0.56, 0.56, null], "600 K": [0.56, 0.56, 0.57, null], "900 K": [0.57, 0.57, 0.57, null]}, "highest_power_factor_over_relaxation_time_1e10_W_per_m_K2_s": {"300 K": 3.1, "600 K": 8.7, "900 K": 16}, "doping_at_that_power_factor_per_cm3": {"300 K": 4e+19, "600 K": 1e+20, "900 K": 2e+20}, "seebeck_coefficient_at_that_power_factor_microvolt_per_K": {"300 K": -131, "600 K": -135, "900 K": -132}, "gap_of_these_bands_eV": 4.86}, "ground_state": {"method": "r²SCAN", "program": "dft", "energy_above_hull_meV_per_atom": 42, "magnetic_order": "none"}, "notes_on_the_results": {"notes": ["The bands are r²SCAN's, corrected by a fit to HSE06's own levels at 51 k-points. Near the edges the fit misses a point that is left out of it by about 1 meV, on average.", "The bands have a gap of 4.86 eV, against a gap of 3.48 eV in r²SCAN with spin–orbit coupling.", "Within 0.3 eV of their bottom, the conduction bands have minima at Γ (one valley).", "A null Seebeck coefficient at one doping is where the Fermi level would lie over 0.5 eV beyond the gap, which wasn't calculated."]}, "run_times": {"this_property": ["r²SCAN+SOC single point with band energies, 5 runs (12 atoms, 64 k-points): from 7 s (bands at 78 k-points) to 19 s (bands at 95 k-points) on 16 vCPUs, summing to 63 s.", "Gaussian-process model of a hybrid's correction to the bands, 3 runs: 1 s each on 4 vCPUs (AMD EPYC), summing to 3 s.", "HSE06+SOC single point with band energies, 2 runs (12 atoms, 36 k-points, light settings): 35 s (bands at 21 k-points) and 70 s (bands at 17 k-points) on 16 vCPUs.", "BoltzTraP2, band interpolation and Boltzmann transport (12 atoms, 6 bands, 207 irreducible k-points): 6 s on 4 vCPUs (AMD EPYC).", "BoltzTraP2, band interpolation and search for valleys (12 atoms, 6 bands, 207 irreducible k-points): 2 s on 4 vCPUs (AMD EPYC).", "Together these used 46 vCPU-minutes."]}}